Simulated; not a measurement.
{"formula": "Na2CoCuH6", "space_group": "P-3m1", "property": "refractive index and optical absorption", "method": {"name": "r²SCAN by independent particles, moved to HSE06's gap, without excitons, local fields, phonons or spin–orbit coupling", "program": "dft"}, "notes": ["The onsets share the error of HSE06's gap. In our tests on eight compounds of Cr, Fe, Co or Ni without moments, HSE06's gap was always wider than the measured one, by 0.5 to 2.3 eV, about as much as it lay above plain r²SCAN's."], "caution": "Some of these results are doubtful; see the notes after them.", "structure": {"cell": {"a": 4.999, "c": 4.649}, "sites": [["Na", "2d", "1/3", "2/3", 0.1898], ["Co", "1a", 0, 0, 0], ["Cu", "1b", 0, 0, 0.5], ["H", "6i", 0.1431, 0.8569, 0.7972]], "relaxed_in": "r²SCAN", "starting_structure": "a calculated one from the Alexandria database"}, "values": {"refractive_index_at_long_wavelengths": 2.07, "electronic_permittivity": 4.28, "refractive_index_at_589_nm": 2.28, "refractive_index_at_589_nm_by_polarisation": {"across c": 1.95, "along c": 2.84}, "birefringence_at_long_wavelengths": 0.615, "birefringence_at_589_nm": 0.885, "abbe_number": null, "onset_of_direct_absorption_at_1_per_μm_eV": 2.28, "onset_above_band_gap_eV": 0.34, "onset_of_direct_absorption_at_10_per_μm_eV": 2.91, "direct_absorption_at_589_nm_per_μm": 0, "efficiency_of_an_ideal_solar_cell_0.5_μm_thick_by_direct_absorption_percent": 12.4}, "ground_state": {"method": "r²SCAN", "program": "dft", "energy_above_hull_meV_per_atom": 0, "magnetic_order": "none"}, "notes_on_the_results": {"notes": ["The shift to HSE06's gap, of 1.07 eV, is probably set by d or f levels. It would then be false for the other transitions, and this spectrum far from the real one.", "Every transition is moved up by 1.07 eV, which makes the least direct gap 2.18 eV, as in HSE06. The band gap in HSE06 is 1.95 eV, and without phonons nothing is absorbed between the two.", "The transition across r²SCAN's least direct gap, at L, is weak: its Kane energy 2|p|²/m is 0.08 eV, as a mean over polarisations (0.11 across c and 0.00 along c). The first transition at that point whose mean Kane energy is 1 eV or more lies 1.49 eV higher.", "Some polarisation reaches 1 per μm at 2.21 eV, and at 2.86 eV all of them do, a spread of 0.64 eV. By axis, it is first reached at 2.21 eV across c and 2.86 eV along c.", "Up to 9 eV, the mean ε₂, smoothed by 0.1 eV, has peaks of 5.5 at 3.7 eV and 5.2 at 7.6 eV.", "The mean index rises by 0.2250 from 656 to 486 nm, for an Abbe number of 5.7, which doesn't count, since the crystal absorbs at or near those wavelengths.", "Sunlight (AM1.5G) offers 15.8 mA/cm² above the band gap of 1.95 eV, of which a film 500 nm thick on a mirror, with no reflection at its front, absorbs 8.3 by direct transitions. With only the radiative loss of a perfect absorber with that gap, a film's efficiency would be 12.4%.", "If this gap lies between the filled and the empty d levels of Co, HSE06 may overstate it, since in pyrite it sets such levels over 1 eV farther apart than GW does (Zhang and Jiang, 2021, Front. Chem. 9, 747972). The onsets would then be too high, and the index too low.", "The remaining notes are on the crystal's structure and ground state.", "At its size, the gap in r²SCAN is typically 20 to 40% too narrow, by our tests, and can be under half the real one."], "on_the_method": {"known_error": "In our test on pyrite, in which so large a shift was set by d levels, this method put the edge of absorption over 1 eV too high."}}, "run_times": {"this_property": ["HSE06 single point with band energies (10 atoms, 243 k-points, bands at 3 k-points): 13 s on 16 vCPUs (AMD EPYC).", "r²SCAN single point with independent-particle optics (10 atoms, 384 k-points, 61 bands, k·p interpolation between the k-points): 37 s on 4 vCPUs (Intel Xeon).", "r²SCAN single point with independent-particle optics (10 atoms, 384 k-points, 1 k-point for the optics, 18 empty bands): 14 s on 4 vCPUs (Intel Xeon).", "Together these used 6.9 vCPU-minutes."]}}